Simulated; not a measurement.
{"formula": "HfCoNiGa", "space_group": "F-43m", "property": "optical response and colour of a metal", "method": {"name": "r²SCAN", "program": "dft", "known_error": "In our tests on 21 metals, its reflectance near 633 nm missed the measured one by 4 percentage points in the median, but by 19 to 28 in copper, TiN and AuAl₂, and in an earlier test by 38 in VN."}, "notes": ["The spectrum is that of independent particles, without local fields or spin–orbit coupling. The free electrons' damping isn't calculated, but taken as 0.1 eV. The transitions between bands are smeared by 0.1 eV, and their lifetimes, which would smooth peaks and dips, are left out.", "A reflectance is a flat surface's at normal incidence, and the colour is that of its mirror reflection in daylight. They and ε are means over polarisations. The film is free-standing and has that mean ε, and the sunlight is AM1.5G. The sphere is far smaller than the wavelength, and a value for a range is a mean over photon energy. The dip is the lowest clear local minimum from 390 to 750 nm, and its place is only rough.", "These are the figures of the magnetic order that is given, and can change much with that order. The plasma energy and colour can be far off if the moments are false.", "The lowest plasmon is taken as the first energy at which ε₁ rises through zero with an ε₂ under 2, or under 5 if that zero is sharp. The strongest peak of energy loss can lie far higher. Over 8 eV ε₁ often grazes zero, so the plasmon can be many eV wide, and another zero could have counted. Its energy hasn't been tested against measurement.", "The remaining notes are on the crystal's structure and ground state.", "r²SCAN puts the magnetic metals Cr, Fe and Co too low in energy beside many of their compounds, so one that has been made can seem unstable, most of all where that element is among its competing phases.", "r²SCAN can give a metal moments that are too large, or that the real one lacks, and can choose the wrong order."], "values": {"unscreened_plasma_energy_of_free_electrons_eV": 3.5, "lowest_plasmon_eV": 16.43, "interband_onset_eV": null, "reflectance_percent": {"450 nm": 36, "550 nm": 57, "633 nm": 58, "650 nm": 57}, "permittivity_at_633_nm": {"ε1": 11, "ε2": 33}, "dip_in_reflectance": {"wavelength_nm": 460, "reflectance_percent": 36}, "interband_ε2": {"0.5 eV": 8.0, "0.75 eV": 7.3, "1 eV": 12, "1.25 eV": 15, "1.5 eV": 16, "2 eV": 32, "3 eV": 13, "5 eV": 15}, "colour_CIELAB": {"L*": 79, "a*": -3, "b*": 19, "C*": 19}, "sunlight_absorbed_by_an_opaque_piece_percent": 52, "daylight_through_a_10_nm_film_percent": 20, "absorption_of_a_small_sphere_in_water_um2_per_um3": {"400 to 700 nm": 12, "700 to 1350 nm": 3.1}, "mean_interband_ε2_from_800_to_2500_nm": 12}, "structure": {"cell": {"a": 6.043}, "sites": [["Hf", "4a", 0, 0, 0], ["Co", "4c", 0.25, 0.25, 0.25], ["Ni", "4d", 0.75, 0.75, 0.75], ["Ga", "4b", 0.5, 0.5, 0.5]], "relaxed_in": "r²SCAN", "starting_structure": "a calculated one from the Open Quantum Materials Database"}, "ground_state": {"method": "r²SCAN", "program": "dft", "energy_above_hull_meV_per_atom": 23, "magnetic_order": "ferromagnetic"}, "notes_on_the_results": {"notes": ["The mean ε₁ first rises through zero at 0.68 eV, but with an ε₂ of 11 that is too damped to count as a plasmon. The lowest zero that is sharp, or has little loss, is the plasmon at 16.43 eV.", "Up to 8 eV, the mean ε₂ of the transitions between bands has local peaks of 33 at 2.0 eV and 21 at 4.3 eV. It is already over 1 at 0.3 eV, the lowest energy that is looked at, so no onset is given. A clear window, in which it stays under 1 just above the plasmon, is looked for only where the plasmon lies under 5 eV.", "Between 0.5 and 5 eV, a small sphere of it in water absorbs with its most prominent peak at 2.55 eV, where its cross-section for each volume is 21 μm² per μm³ and ε is 1.1 + 11i. By 5 eV that cross-section has risen further, to 36. The sphere's plasmon needs ε₁ near −3.5 and a small ε₂."]}, "run_times": {"this_property": ["r²SCAN single point with independent-particle optics (4 atoms, 16×16×16 k-mesh, 72 bands, k·p interpolation between the k-points, spin-polarised): 1.9 min on 4 vCPUs (AMD EPYC)."]}}